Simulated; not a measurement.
{"formula": "SrS2", "space_group": "C2/c", "property": "spin–orbit splittings at the band edges", "method": {"name": "r²SCAN with spin–orbit coupling", "program": "dft", "known_error": "In our tests on 11 semiconductors with no atom heavier than tellurium, r²SCAN's split-off energies were typically 5% under the measured ones (in Carrier and Wei, arXiv:cond-mat/0403409), while its gaps are usually too narrow, and its spin splittings have had only one test against measurement (Sakano et al., arXiv:1205.3005)."}, "notes": ["The bands, and so the gap, were made self-consistent with spin–orbit coupling, with no atom moved.", "The crystal has an inversion, which with time reversal keeps every level twofold, so no band's spins are split.", "Coordinates of k are in the reciprocal axes of the conventional cell.", "The remaining notes are on the crystal's structure and ground state.", "The gap in r²SCAN+rVV10 is typically 20 to 30% too narrow, by our tests."], "caution": "The crystal's structure or ground state is in some doubt; see the notes after the results.", "values": {"r²SCAN_gap_without_the_coupling_eV": 1.72, "r²SCAN_gap_with_the_coupling_eV": 1.72, "valence_top_at": "zone-boundary point k = (0.5, 0.5, −0.5)", "conduction_bottom_at": "zone-boundary point k = (1, 0, 0)", "valence_spin_splitting_meV": 0, "valence_spin_splitting_coefficient_α_eV_Å": 0, "conduction_spin_splitting_meV": 0, "conduction_spin_splitting_coefficient_α_eV_Å": 0}, "measured": ["Measured on SrS2 (C2/c): band gap 2.47 eV (nanostructure, diffuse reflectance)."], "structure": {"cell": {"a": 9.04, "b": 4.529, "c": 8.411, "beta": 118.46}, "sites": [["Sr", "4e", 0, 0.1357, 0.25], ["S", "8f", 0.1605, 0.3641, 0.0247]], "relaxed_in": "r²SCAN+rVV10", "starting_structure": "a calculated one from the Alexandria database"}, "ground_state": {"method": "r²SCAN+rVV10", "program": "dft", "energy_above_hull_meV_per_atom": 18, "magnetic_order": "none"}, "notes_on_the_results": {"notes": ["Without the coupling, neither edge is a threefold level that lies clear of the other bands, so no split-off energy is given.", "The remaining notes are on the crystal's structure and ground state.", "Another structure of this formula, a measured one (COD 2107167) in space group I4/mcm, lies 14 meV per atom below the crystal."]}, "run_times": {"this_property": ["r²SCAN single point, 2 runs (6 atoms): 6 s (60 k-points) and 11 s (256 k-points) on 4 vCPUs (AMD EPYC).", "r²SCAN single point with band energies, 2 runs (6 atoms, 60 k-points): 7 s (bands at 42 k-points) and 13 s (bands at 140 k-points) on 4 vCPUs (AMD EPYC).", "r²SCAN+SOC single point with band energies (6 atoms, 60 k-points, with a search for the band edges over many further k-points): 9 s on 16 vCPUs (AMD EPYC).", "Together these used 4.9 vCPU-minutes."]}}